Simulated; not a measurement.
{"formula": "HfCuSiAs", "space_group": "P4/nmm", "property": "Bader charges", "method": {"name": "r²SCAN, with Bader's analysis of the density", "program": "our DFT code", "known_error": "In our tests on over 100 crystals, our DFT code's and VASP's mean charges of an element differed by 0.01 e in the median, and by about 0.3 e at most, in perchlorates, where our DFT code's match a calculation with all the electrons."}, "notes": ["A Bader charge is not an oxidation state: in a salt it's usually smaller, and in an alloy it also counts how the atoms share the space.", "Our own script averages the atoms' charges, and gives any maximum of the density on a bond between two like atoms of a non-metal or metalloid to those atoms.", "Electrons between the atoms, as in an electride, count as an atom's unless the density has a maximum there.", "The values leave out spin–orbit coupling."], "values": {"mean_charges_e": {"Hf": 1.65, "Cu": 0.12, "Si": -0.64, "As": -1.13}, "mean_basin_volumes_Å3": {"Hf": 13.5, "Cu": 12.0, "Si": 17.8, "As": 20.1}}, "structure": {"origin_choice": 2, "cell": {"a": 3.622, "c": 9.674}, "sites": [["Hf", "2c", 0.25, 0.25, 0.2813], ["Cu", "2a", 0.75, 0.25, 0], ["Si", "2b", 0.75, 0.25, 0.5], ["As", "2c", 0.25, 0.25, 0.821]], "relaxed_in": "r²SCAN", "starting_structure": "a calculated one from the Materials Project"}, "ground_state": {"method": "r²SCAN", "program": "our DFT code", "energy_above_hull_meV_per_atom": 12, "magnetic_order": "none"}, "run_times": {"this_property": ["Our DFT code, r²SCAN single point with Bader charges (8 atoms, 726 k-points): 15 s on 4 vCPUs (AMD EPYC)."]}}